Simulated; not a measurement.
{"formula": "MgGa2O4", "space_group": "Fd-3m", "property": "lattice thermal conductivity", "of": {"temperature_K": 600}, "method": {"name": "the phonons' Boltzmann equation with three-phonon, four-phonon and isotope scattering, and wave-like tunnelling between branches, on forces from r²SCAN", "program": "The DFT code, phono3py 4.13 and FourPhonon 1.3, with our own scripts for the force constants", "known_error": "In our test of r²SCAN near 300 K on 44 crystals that are bonded in three dimensions, it lay typically 13% above single crystals' measured values and 50% above polycrystals', and one in ten was off by a factor of 2."}, "notes": ["The crystal is taken as perfectly ordered, and any mixing of its elements on one kind of site, as in a solid solution, would usually lower the conductivity, and greatly if their masses differ widely.", "The conductivity is a mean over directions, for the perfect lattice as it is at 0 K, whether or not that survives to this temperature.", "The force constants were fitted to the forces in 44 randomly displaced supercells, with Born charges found by perturbation theory with r²SCAN.", "The strongest bonds set the cubic forces' share, which says little of a loosely held atom.", "The carriers' medians are weighted by the heat that each mode carries, and that of the free path needn't be the product of the other two. These medians follow whichever modes still carry the heat, so more scattering can raise them.", "Branches are counted from the lowest at each wavevector.", "The phonons' mesh has 729 wavevectors, and a listed mode's share of the heat is that of all its equivalent wavevectors together. The modes nearest Γ also stand for the longer waves that the mesh misses, so their shares, and those of the lowest frequencies, depend on the mesh.", "Tunnelling between branches is in the conductivity, and is left out of the shares of the heat and of the medians.", "The grains' walls are taken to scatter every phonon.", "Wavevectors q are in the reciprocal axes of the conventional cell.", "The remaining notes are on the crystal's structure and ground state.", "The gap in r²SCAN is typically 20 to 30% too narrow, by our tests."], "caution": "The crystal's structure or ground state is in some doubt; see the notes after the results.", "structure": {"origin_choice": 2, "cell": {"a": 8.339}, "sites": [["Mg", "8a", 0.125, 0.125, 0.125], ["Ga", "16d", 0.5, 0.5, 0.5], ["O", "32e", 0.2613, 0.2613, 0.2613]], "relaxed_in": "r²SCAN", "starting_structure": "a calculated one from the Open Quantum Materials Database"}, "values": {"conductivity_W_per_m_K": 10, "isotopically_pure_conductivity_W_per_m_K": 10, "conductivity_in_100_nm_grains_W_per_m_K": 6.0, "frequency_below_which_heat_is_carried_in_100_nm_grains_cm-1": {"50%": 97, "90%": 283}, "percent_of_heat_by_the_lowest_three_branches_in_100_nm_grains": 79, "lattice_thermal_diffusivity_mm2_per_s": 2.7, "isochoric_heat_capacity_MJ_per_m3_K": 3.68, "heat_carriers": {"median_free_path_nm": 56, "median_speed_km_per_s": 4.3, "median_lifetime_ps": 11, "percent_of_heat_capacity_that_carries_half_the_heat": 0.4}, "frequency_below_which_heat_is_carried_cm-1": {"50%": 64, "90%": 164}, "percent_of_heat_by_frequency_cm-1": {"0 to 50": 19, "50 to 100": 51, "100 to 150": 19, "150 to 200": 4, "200 to 250": 1, "250 to 300": 1, "300 to 350": 2, "over 350": 4}, "percent_of_heat_by_branch": {"1": 26, "2": 34, "3": 28, "4": 1, "5": 0, "6": 3, "7 to 42": 8}, "modes_that_carry_the_most_heat": [{"branch": 3, "at": "q = (1/9, 1/9, 1/9)", "equivalent_wavevectors": 8, "frequency_cm-1": 62, "speed_km_per_s": 8.0, "lifetime_ps": 31, "percent_of_heat": 12.4}, {"branch": 2, "at": "q = (2/9, 0, 0)", "equivalent_wavevectors": 6, "frequency_cm-1": 42, "speed_km_per_s": 4.6, "lifetime_ps": 50, "percent_of_heat": 4.8}, {"branch": 1, "at": "q = (2/9, 0, 0)", "equivalent_wavevectors": 6, "frequency_cm-1": 42, "speed_km_per_s": 4.6, "lifetime_ps": 50, "percent_of_heat": 4.8}, {"branch": 3, "at": "q = (1/3, 1/9, 1/9)", "equivalent_wavevectors": 24, "frequency_cm-1": 109, "speed_km_per_s": 6.9, "lifetime_ps": 7.7, "percent_of_heat": 4.8}, {"branch": 2, "at": "q = (1/3, 1/9, 1/9)", "equivalent_wavevectors": 24, "frequency_cm-1": 65, "speed_km_per_s": 4.2, "lifetime_ps": 20, "percent_of_heat": 4.6}, {"branch": 2, "at": "q = (2/9, 2/9, 0)", "equivalent_wavevectors": 12, "frequency_cm-1": 60, "speed_km_per_s": 4.7, "lifetime_ps": 28, "percent_of_heat": 4.5}, {"branch": 1, "at": "q = (1/3, 1/9, 1/9)", "equivalent_wavevectors": 24, "frequency_cm-1": 58, "speed_km_per_s": 4.5, "lifetime_ps": 15, "percent_of_heat": 4.1}, {"branch": 2, "at": "q = (1/9, 1/9, 1/9)", "equivalent_wavevectors": 8, "frequency_cm-1": 29, "speed_km_per_s": 3.7, "lifetime_ps": 48, "percent_of_heat": 4.0}], "heat_capacity_weighted_anharmonic_linewidth_percent_of_frequency": 3.3, "cubic_forces_at_classical_thermal_displacements_percent_of_harmonic": 20, "four_phonon_percent_of_heat_carrying_phonons_scattering": 6, "tunnelling_percent_of_conductivity": 9}, "ground_state": {"method": "r²SCAN", "program": "dft", "energy_above_hull_meV_per_atom": 20, "magnetic_order": "none"}, "notes_on_the_results": {"notes": ["The conductivity would be 6% higher without four-phonon scattering, and unchanged in the relaxation-time approximation.", "Our own correction for the longest sound waves, which phono3py's mesh samples poorly, gives 16% of the conductivity.", "Tunnelling isn't calculated again for the mean values without four-phonon scattering, with one isotope of each element and in grains, but is held at 0.86 W/(m K).", "By the fitted force constants, the lowest optical mode at Γ is 139 cm⁻¹, with 94% of its kinetic energy on Ga; and the lowest mode of the waves that double the cell, at L, is 98 cm⁻¹, moving the atoms mostly across the wavevector, with 72% of its kinetic energy on Ga and 23% on O.", "A separate calculation of its harmonic spectrum, by frozen waves, found no imaginary mode at its own wavevectors.", "The remaining notes are on the crystal's structure and ground state.", "The crystal lies 20 meV per atom above another structure of this formula, one from OQMD in space group P4_122."]}, "run_times": {"this_property": ["Drawing of randomly displaced supercells: 1 s on 4 vCPUs (Intel Xeon).", "r²SCAN single point, 38 runs: from 9 s (70 atoms, 6 k-points) to 28 s (56 atoms, 12 k-points) on 16 vCPUs, summing to 8.8 min.", "r²SCAN single point, 10 runs (42 atoms): from 18 s (9 k-points) to 25 s (12 k-points) on 4 vCPUs (AMD EPYC), summing to 3.7 min.", "r²SCAN DFPT permittivity and Born charges with their ground state (14 atoms, 4×4×4 k-mesh, further k-points of its own for the field's response): 15 s on 4 vCPUs (AMD EPYC).", "phono3py and FourPhonon, phonon Boltzmann transport with three-phonon scattering and randomly sampled four-phonon processes, after a fit of force constants to given forces (14 atoms, 729 three-phonon q-points): 98 s on 16 vCPUs (AMD EPYC).", "Together these used 3.0 vCPU-hours."]}}